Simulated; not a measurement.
{"formula": "BiSb3", "space_group": "Pmm2", "property": "Bader charges", "method": {"name": "r²SCAN+rVV10, with Bader's analysis of the density", "program": "our DFT code", "known_error": "In our tests on over 100 crystals, our DFT code's and VASP's mean charges of an element differed by 0.01 e in the median, and by about 0.3 e at most, in perchlorates, where our DFT code's match a calculation with all the electrons."}, "notes": ["Sites are numbered by element in the order of the structure's list, and are given only where an element's atoms differ by 0.05 e or more.", "A Bader charge is not an oxidation state: in a salt it's usually smaller, and in an alloy it also counts how the atoms share the space.", "Our own script averages the atoms' charges, and gives any maximum of the density on a bond between two like atoms of a non-metal or metalloid to those atoms.", "Electrons between the atoms, as in an electride, count as an atom's unless the density has a maximum there.", "The values leave out spin–orbit coupling."], "values": {"mean_charges_e": {"Bi": 0.23, "Sb": -0.08}, "charges_of_unlike_sites_e": {"Sb1": -0.1, "Sb2": -0.15, "Sb3": 0.02}, "mean_basin_volumes_Å3": {"Bi": 31.2, "Sb": 32.1}}, "structure": {"cell": {"a": 4.337, "b": 6.267, "c": 4.692}, "sites": [["Bi", "1a", 0, 0, 0], ["Sb", "1b", 0, 0.5, 0.0891], ["Sb", "1c", 0.5, 0, 0.5721], ["Sb", "1d", 0.5, 0.5, 0.4971]], "relaxed_in": "r²SCAN+rVV10", "starting_structure": "a calculated one from the Alexandria database"}, "ground_state": {"method": "r²SCAN+rVV10", "program": "our DFT code", "energy_above_hull_meV_per_atom": 15, "magnetic_order": "none"}, "notes_on_the_results": {"notes": ["The remaining notes are on the crystal's structure and ground state.", "Another structure of this formula, one built by analogy with a form of SnP₃, in space group R-3m, lies 7 meV per atom below the crystal."]}, "run_times": {"this_property": ["Our DFT code, r²SCAN+rVV10 single point with Bader charges (4 atoms, 1,638 k-points): 12 s on 16 vCPUs (AMD EPYC)."]}}